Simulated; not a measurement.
{"formula": "HoAgS2", "space_group": "P4_12_12", "property": "Bader charges", "method": {"name": "r²SCAN, with Bader's analysis of the density", "program": "our DFT code", "known_error": "In our tests on ten compounds of lanthanides with 4f in the core, our DFT code's charge on the lanthanide was 0.03 to 0.08 e higher than VASP's, and no other element's differed by more."}, "notes": ["A Bader charge is not an oxidation state: in a salt it's usually smaller, and in an alloy it also counts how the atoms share the space.", "Our own script averages the atoms' charges, and gives any maximum of the density on a bond between two like atoms of a non-metal or metalloid to those atoms.", "The remaining notes are on the crystal's structure and ground state.", "Ho is calculated as trivalent, with its 4f electrons held in the core, so their moment and levels are left out. Its PAW file is pslibrary's, regenerated with an added f projector that was set by agreement with VASP.", "r²SCAN puts Cu's and Ag's filled d levels too high, so such a compound's gap is typically 0.6 to 1.1 eV too narrow, and can close."], "structure": {"cell": {"a": 7.6, "c": 12.378}, "sites": [["Ag", "8b", 0.0165, 0.2612, 0.1863], ["Ho", "8b", 0.001, 0.2502, 0.628], ["S", "8b", 0.0187, 0.2312, 0.8492], ["S", "8b", 0.0226, 0.2722, 0.4074]], "relaxed_in": "r²SCAN", "starting_structure": "a measured one from the Crystallography Open Database"}, "values": {"mean_charges_e": {"Ag": 0.4, "Ho": 1.99, "S": -1.2}, "mean_basin_volumes_Å3": {"Ag": 20.8, "Ho": 15.2, "S": 26.7}}, "ground_state": {"method": "r²SCAN", "program": "our DFT code", "energy_above_hull_meV_per_atom": 0, "magnetic_order_without_4f_moments": "none"}, "notes_on_the_results": {"notes": ["The remaining notes are on the crystal's structure and ground state.", "The crystal's relaxation began in space group P2_1 with 32 atoms in the primitive cell, and ended within 0.03 Å of the higher symmetry of space group P4_12_12."]}, "run_times": {"this_property": ["Our DFT code, r²SCAN single point with Bader charges (32 atoms, 60 k-points): 56 s on 16 vCPUs (Intel Xeon)."]}}